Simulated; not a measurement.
{"formula": "Ca4SiBr4", "space_group": "C2/m", "property": "refractive index and optical absorption", "method": {"name": "r²SCAN+rVV10 by independent particles, moved to HSE06's gap, without excitons, local fields, phonons or spin–orbit coupling", "program": "dft", "known_error": "In our tests on 54 crystals with direct gaps over 1.2 eV, it missed the refractive index measured below the gap by 3% on average, while Abbe numbers were about a quarter too high, and absorption near the edge was often only half the measured."}, "notes": ["Coordinates of k are in the reciprocal axes of the conventional cell."], "caution": "Some of these results are doubtful; see the notes after them.", "values": {"refractive_index_at_long_wavelengths": 2.35, "electronic_permittivity": 5.53, "refractive_index_at_589_nm": 2.8, "refractive_index_at_589_nm_by_polarisation": {"at 26° from a": 2.7, "at 55° from c": 2.82, "along b": 2.89}, "birefringence_at_long_wavelengths": 0.204, "birefringence_at_589_nm": 0.189, "abbe_number": null, "onset_of_direct_absorption_at_1_per_μm_eV": 1.08, "onset_above_band_gap_eV": 0.11, "onset_of_direct_absorption_at_10_per_μm_eV": 2.16, "direct_absorption_at_589_nm_per_μm": 7.9, "efficiency_of_an_ideal_solar_cell_0.5_μm_thick_by_direct_absorption_percent": 26.5}, "structure": {"cell": {"a": 14.185, "b": 4.28, "c": 10.211, "beta": 119.26}, "sites": [["Ca", "4i", 0.1864, 0, 0.2833], ["Ca", "4i", 0.4153, 0, 0.0988], ["Si", "2a", 0, 0, 0], ["Br", "4i", 0.1972, 0, 0.7969], ["Br", "4i", 0.3856, 0, 0.5834]], "relaxed_in": "r²SCAN+rVV10", "starting_structure": "a guess, made by putting other elements into another crystal's structure, and relaxing or resizing it with learned potentials"}, "ground_state": {"method": "r²SCAN+rVV10", "program": "dft", "energy_above_hull_meV_per_atom": 0, "magnetic_order": "none"}, "notes_on_the_results": {"notes": ["Every transition is moved up by 0.38 eV, which makes the least direct gap 1.07 eV, as in HSE06. The band gap in HSE06 is 0.97 eV, and without phonons nothing is absorbed between the two.", "The transition across r²SCAN+rVV10's least direct gap, at the zone-boundary point k = (1, 0, 0), is weak: its Kane energy 2|p|²/m is 0.49 eV, as a mean over polarisations. The first transition at that point whose mean Kane energy is 1 eV or more lies 2.73 eV higher.", "Some polarisation reaches 1 per μm at 1.07 eV, and at 1.93 eV all of them do, a spread of 0.87 eV. The first polarisation lies along b and the last at 29° from a, 90° apart.", "Up to 8 eV, the mean ε₂, smoothed by 0.1 eV, has 5 peaks, of which the lowest in energy and the most prominent are 1.4 at 1.3 eV, 4.9 at 2.7 eV, 4.2 at 3.6 eV and 3.0 at 4.5 eV.", "Light of 589 nm lies above the direct gap, so the index there is the real part of a complex one, which we haven't tested and which can change fast with the wavelength. The mean index rises by 0.0097 from 656 to 486 nm, for an Abbe number of 185.2, which doesn't count, since the crystal absorbs at or near those wavelengths.", "Sunlight (AM1.5G) offers 50.1 mA/cm² above the band gap of 0.97 eV, of which a film 500 nm thick on a mirror, with no reflection at its front, absorbs 42.8 by direct transitions. With only the radiative loss of a perfect absorber with that gap, a film's efficiency would be 26.5%.", "The onsets share the error of HSE06's gap. In our tests on 27 semiconductors to which it gave under 1 eV, HSE06 missed the measured gap by 0.2 eV on average.", "The remaining notes are on the crystal's structure and ground state.", "At its size, the gap in r²SCAN+rVV10 is typically 20 to 40% too narrow, by our tests, and can be under half the real one."]}, "run_times": {"this_property": ["HSE06 single point with band energies (9 atoms, 81 k-points, bands at 5 k-points): 33 s on 16 vCPUs (Intel Xeon).", "r²SCAN+rVV10 single point with independent-particle optics (9 atoms, 120 k-points, 60-point k-mesh for the optics, 104 bands, k·p interpolation between the k-points): 77 s on 4 vCPUs (Intel Xeon).", "r²SCAN+rVV10 single point with independent-particle optics (9 atoms, 120 k-points, 1 k-point for the optics, 35 empty bands): 37 s on 4 vCPUs (Intel Xeon).", "Together these used 16 vCPU-minutes."]}}